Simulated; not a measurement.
{"formula": "La2IrAuGa", "space_group": "P2_1/m", "property": "relaxed structure and formation energy", "method": {"name": "r²SCAN", "program": "dft", "known_error": "On alloys and other crystals with few anions or none in our tests, it missed measured formation enthalpies by 0.05 eV per atom and volumes by 1.5% on average. Its competing phases and elements may have used any of our builds. Put on one zero, their energies agreed within 0.13 meV per atom in nine of ten, but about one magnetic run in fifty ended in another state."}, "notes": ["A learned potential took the relaxation's first steps, and DFT finished it. No distortion of lower symmetry was looked for, except any that an order of spins or orbitals brings, so the crystal may be unstable against one.", "The values with spin–orbit coupling rest on a further run, with no atom moved. All the others leave it out.", "The hull is built from a list of measured and predicted phases of these elements, in the same method. Most of those were relaxed by a learned potential and then loosely by DFT, which in a few left the potential's cell as it was.", "In our tests the cohesive energies of 22 transition metals missed by 0.4 eV per atom on average, and a compound carries its elements' errors in proportion.", "The states at the Fermi level are averaged over about 0.1 eV.", "A label such as La1 counts that element's sites, in the structure's order.", "The formation energy is relative to double hcp La, fcc Ir, fcc Au and α-Ga.", "Our list of phases has no other structure of this formula, so none was compared."], "values": {"formation_energy_eV_per_atom": -0.813, "energy_above_hull_meV_per_atom": 73, "cohesive_energy_eV_per_atom": 5.06, "band_gap_eV": 0.0, "states_at_fermi_level_per_eV_per_atom": 0.8, "unenhanced_sommerfeld_coefficient_mJ_per_K2_per_mol_of_atoms": 1.88, "density_g_per_cm3": 10.09, "volume_Å3_per_atom": 24.26, "magnetic_order": "none", "formation_energy_with_spin_orbit_eV_per_atom": -0.814, "band_gap_with_spin_orbit_eV": 0.0, "states_at_fermi_level_with_spin_orbit_per_eV_per_atom": 0.76, "dimensions_of_bonding": 3, "is_polar": false, "nearest_neighbours_Å": {"Ir–Ga": 2.49, "Au–Ga": 2.73, "La–Ir": 2.92}, "neighbours": {"La1": "3 Ir (2 at 2.93 and 1 at 3.43 Å), 3 Au (2 at 3.22 and 1 at 3.44 Å), 3 Ga (1 at 3.26 and 2 at 3.34 Å) and 3 La (1 at 3.67 and 2 at 3.89 Å)", "La2": "3 Ir (2 at 2.92 and 1 at 2.97 Å), 3 Au (2 at 3.27 and 1 at 3.39 Å), 3 Ga (1 at 3.46 and 2 at 3.56 Å) and 5 La (1 at 3.67, 2 at 3.82 and 2 at 3.89 Å)", "Ir": "1 Ga at 2.49 Å, 6 La (5 at 2.92 to 2.97 and 1 at 3.43 Å) and 2 Ir at 3.02 Å", "Au": "3 Ga (2 at 2.73 and 1 at 2.97 Å) and 6 La at 3.22 to 3.44 Å", "Ga": "1 Ir at 2.49 Å, 3 Au (2 at 2.73 and 1 at 2.97 Å), 6 La at 3.26 to 3.56 Å and 2 Ga at 3.28 Å [distorted cuboctahedron]"}, "lowest_mixture_of_other_formulas": [{"formula": "La2IrAu", "space_group": "C2/m", "share_of_atoms": 0.4, "formation_energy_eV_per_atom": -0.896, "structure_is_from": "our own calculations"}, {"formula": "LaAuGa", "space_group": "Imm2", "share_of_atoms": 0.3, "formation_energy_eV_per_atom": -0.905, "structure_is_from": "Alexandria"}, {"formula": "LaIrGa", "space_group": "Pnma", "share_of_atoms": 0.3, "formation_energy_eV_per_atom": -0.853, "structure_is_by_analogy": true}], "energy_above_that_mixture_meV_per_atom": 73}, "structure": {"cell": {"a": 7.552, "b": 4.412, "c": 7.743, "beta": 109.91}, "sites": [["La", "2e", 0.1284, 0.25, 0.3551], ["La", "2e", 0.2818, 0.25, 0.953], ["Ir", "2e", 0.8718, 0.25, 0.8944], ["Au", "2e", 0.6677, 0.25, 0.3393], ["Ga", "2e", 0.5468, 0.25, 0.6661]], "relaxed_in": "r²SCAN", "before_relaxation": {"source": "a calculated one from the Alexandria database", "space_group": "P2_1/m", "cell": {"a": 7.692, "b": 4.382, "c": 7.819, "beta": 110.57}, "sites": [["La", "2e", 0.1283, 0.25, 0.356], ["La", "2e", 0.2824, 0.25, 0.9579], ["Ir", "2e", 0.8728, 0.25, 0.8942], ["Au", "2e", 0.6763, 0.25, 0.3341], ["Ga", "2e", 0.5469, 0.25, 0.6646]]}}, "notes_on_the_results": {"notes": ["No lower state came from starting with parallel or opposed spins."]}, "run_times": {"relaxation_and_ground_state": ["The learned potential PET-MAD, first guess at the structure, which DFT may not use (10 atoms): 16 s on 4 vCPUs (AMD EPYC).", "r²SCAN single point, 3 runs (10 atoms): from 13 s (128 k-points, light settings) to 21 s (140 k-points, light settings) on 4 vCPUs (AMD EPYC), summing to 55 s.", "r²SCAN single point, 16 runs: from 8 s (10 atoms, 140 k-points, spin-polarised, light settings) to 34 s (20 atoms, 4×4×4 k-mesh, spin-polarised, light settings) on 16 vCPUs, summing to 4.1 min.", "r²SCAN relaxation (10 atoms, 144 k-points, 7 steps): 19 s on 16 vCPUs (AMD EPYC).", "r²SCAN single point with band energies (10 atoms, 200 k-points, bands at 281 k-points): 22 s on 16 vCPUs (AMD EPYC).", "r²SCAN single point with density of states (10 atoms, 80 k-points, 640-point k-mesh for the density of states): 12 s on 16 vCPUs (AMD EPYC).", "r²SCAN+SOC single point with density of states (10 atoms, 80 k-points, 640-point k-mesh for the density of states): 40 s on 16 vCPUs (AMD EPYC).", "Together these used 95 vCPU-minutes."]}}